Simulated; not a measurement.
{"formula": "Ca3S2Cl2", "space_group": "C2/m", "property": "band gap", "method": {"name": "HSE06, without phonons or spin–orbit coupling, but for the values that name the coupling", "program": "dft", "known_error": "In our tests on crystals other than halides to which it gave 4 to 6 eV, HSE06 missed 14 measured band gaps by 0.4 eV on average, nearly always too narrow, and 28 edges of absorption by as much, either way."}, "notes": ["Coordinates of k are in the reciprocal axes of the conventional cell."], "structure": {"cell": {"a": 13.365, "b": 3.983, "c": 7.075, "beta": 102.65}, "sites": [["Ca", "2a", 0, 0, 0], ["Ca", "4i", 0.2322, 0, 0.7585], ["S", "4i", 0.377, 0, 0.1091], ["Cl", "4i", 0.1445, 0, 0.3612]], "relaxed_in": "r²SCAN+rVV10", "starting_structure": "a calculated one from the Alexandria database"}, "values": {"band_gap_eV": 4.3, "gap_type": "indirect", "valence_top_at": "Γ", "conduction_bottom_at": "zone-boundary point k = (1, 0, 0)", "least_direct_gap_eV": 4.57, "least_direct_gap_at": "zone-boundary point k = (1, 0, 0)", "band_gap_with_spin_orbit_eV": 4.28}, "ground_state": {"method": "r²SCAN+rVV10", "program": "dft", "energy_above_hull_meV_per_atom": 64, "band_gap_eV": 3.57, "magnetic_order": "none"}, "notes_on_the_results": {"notes": ["The gap with spin–orbit coupling is HSE06's, less the 0.02 eV that the coupling takes from the gap in r²SCAN on this structure."]}, "run_times": {"this_property": ["HSE06 single point with band energies (7 atoms, 36 k-points, bands at 4 k-points): 15 s on 16 vCPUs (Intel Xeon).", "r²SCAN single point, 2 runs (7 atoms): 8 s (60 k-points) and 15 s (225 k-points) on 4 vCPUs (Intel Xeon).", "r²SCAN single point with band energies, 3 runs (7 atoms, 60 k-points): from 7 s (bands at 11 k-points) to 11 s (bands at 103 k-points) on 4 vCPUs (Intel Xeon), summing to 27 s.", "r²SCAN+SOC single point with band energies (7 atoms, 60 k-points, with a search for the band edges over many further k-points): 15 s on 16 vCPUs (Intel Xeon).", "Together these used 11 vCPU-minutes.", "Of these, the runs added for a study of the band edges with spin–orbit coupling (methods run: r²SCAN, r²SCAN+SOC) used 7.3 vCPU-minutes.", "A calculation may also rest on runs that weren't added for it."]}}